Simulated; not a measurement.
{"material": "PtHg2", "space_group": "P4/mmm (123)", "method": "Plane-wave PAW DFT in our DFT code, on a perfect, fully ordered crystal, which may really be disordered, or stable only at another pressure or temperature. The main method, r²SCAN, relaxed it at 0 K within its space group, and searched its primitive cell for a lower electronic or magnetic state. Its Fermi surface is in r²SCAN, PBEsol, LAK (the meta-GGA of Lebeda, Aschebrock and Kümmel), HSE06 and r²SCAN with spin–orbit coupling, all from that structure and any moments, with no further search. Spin–orbit coupling is left out unless it's named. The interpolated bands were cut into sheets at a row of energies, for a thermal mean at 295 K, and Chambers's formula was summed over the electrons' semiclassical orbits on them, without magnetic breakdown. Except in any section on phonons, the scattering isn't calculated. Every state is assumed to have either the same mean free path λ or the same relaxation time, whose size then cancels from the weak-field Hall coefficient.", "definitions": "The Hall tensor R is that of E = (R B) × J, and is negative for electrons. Its mean is a third of its trace. The Hall density is 1/|eR|, from that mean, and counts the carriers only for a single round pocket. ρλ is the resistivity times an equal path, and its mean is that of the mean conductivity. The Hall mobility is the size of the mean R over the mean resistivity, so in an anisotropic metal it mixes directions. It's left out where the anisotropy is extreme, or puts it above the mobility for every choice of axes. The ballistic conductance is per area of the named plane. x lies along a, y in the plane of a and b, and z at right angles to both.", "tests": "Our tests, as shares of a Hall tensor's largest component (or of 0.5e-10 m³/C, if that is more), for assumed scattering: in the main method, finer meshes and sheets moved about 4,000 metals' tensors at 0 K by a median 0.3%, about one in 100 by over 10%, and the worst by 56%. Our own sum over the triangles stands in for the orbits where the usual sheets failed, where ρλ differs over tenfold between directions, or where the tensors at 0 and 295 K lie very far apart. In PBEsol, VASP with BoltzTraP2 repeated 131 cells of up to 8 atoms within a median 2.5% for equal paths and 5% for equal times, though a tenth were over about 20% off, and the worst 73%. The finer settings moved the mean transverse magnetoresistance at 100 T nm by a median 0.3% of itself and up to 20%, where it's over 0.001%. HSE06's k-mesh is twice as coarse as the others', and neither it nor the phonons' meshes were tested.", "lab_check": "Our Hall coefficients missed their lab check, which was fixed beforehand for equal paths. In 15 nonmagnetic compounds at room temperature, two of them silicides and none an aluminide, the main method's differed from the measured ones by a median 59%, with one sign wrong, and 5 of 14 elements' signs were wrong too. For equal times the compounds' differed by 57%, with no sign wrong. With the phonons' own scattering they differed by 39%, with no sign wrong, in the 14 that gave a value. Most of the measurements are of films or were read off figures, and three doubtful ones were left out. Other studies of three of our worst misses, which we looked for only afterwards, differ from those used by up to tenfold and lie nearer to ours, so these figures may overstate our errors up to twofold.", "series": ["The Hg–Pt system: Hall coefficients"], "doubts": ["Some of these results are doubtful; see the notes after them."], "with_the_phonons'_scattering": {"method": "The linearised Boltzmann equation was solved at 295 K, at each functional's own 0 K lattice and without spin–orbit coupling, with harmonic phonons and their couplings from density-functional perturbation theory. It leaves out thermal expansion, anharmonicity, defects and all other scattering. The mean free path is ρλ over the resistivity, averaged over three axes.", "by_method": {"r²SCAN": {"Hall_coefficient_1e-10_m3_C": {"field along a": -1.11, "field along c": 0.375, "mean": -0.613}, "resistivity_uohm_cm": {"along a": 8.22, "along c": 14.2, "mean": 9.56}, "mean_free_path_nm": 13.9, "Hall_mobility_cm2_V_s": 6.4, "cell_lengths_A": [4.766, 4.766, 2.951]}, "PBEsol": {"Hall_coefficient_1e-10_m3_C": {"field along a": -0.484, "field along c": 0.406, "mean": -0.187}, "resistivity_uohm_cm": {"along a": 6.86, "along c": 12.4, "mean": 8.07}, "mean_free_path_nm": 16.2, "Hall_mobility_cm2_V_s": 2.3, "cell_lengths_A": [4.726, 4.726, 2.927]}}, "no_result": {"RPBE": "Its harmonic phonons have imaginary modes, of up to 0.75i meV, beside which the scattering has no converged value."}, "the_resistivity's_lab_check": "This method missed its lab check. At room temperature the main method differed from the measured phonon-limited resistivities of 10 compounds by a factor of 1.6 on average (7 too low). Studies of one compound can differ by 70%. It differed from 16 less certain values, most of which include defects' resistance, by a factor of 1.9 on average (15 too low)."}, "Hall_coefficient_at_295_K_for_assumed_scattering_1e-10_m3_C": {"r²SCAN": {"equal_mean_free_paths": {"field along a": 0.623, "field along c": 0.551, "mean": 0.599}, "equal_relaxation_times": {"field along a": -0.609, "field along c": 0.251, "mean": -0.322}}, "PBEsol": {"equal_mean_free_paths": {"field along a": 0.732, "field along c": 0.56, "mean": 0.675}, "equal_relaxation_times": {"field along a": -0.4, "field along c": 0.282, "mean": -0.172}}, "LAK": {"equal_mean_free_paths": {"field along a": -0.46, "field along c": 0.463, "mean": -0.152}, "equal_relaxation_times": {"field along a": -1.2, "field along c": 0.223, "mean": -0.722}}, "HSE06": {"equal_mean_free_paths": {"field along a": 0.648, "field along c": 0.598, "mean": 0.631}, "equal_relaxation_times": {"field along a": -0.415, "field along c": 0.364, "mean": -0.155}}, "r²SCAN with spin–orbit coupling": {"equal_mean_free_paths": {"field along a": 0.708, "field along c": 0.553, "mean": 0.656}, "equal_relaxation_times": {"field along a": -0.353, "field along c": 0.257, "mean": -0.149}}}, "its_mean_for_equal_paths": {"sign": "The methods disagree on its sign.", "range_across_methods_1e-10_m3_C": 0.827, "as_percent_of_their_mean_size": 150.0, "equal_times_give_the_opposite_sign_in": ["r²SCAN", "PBEsol", "HSE06", "r²SCAN with spin–orbit coupling"]}, "from_that_mean": {"LAK": {"sign": "as of electrons", "Hall_density_1e22_per_cm3": 41.1, "Hall_density_per_atom": 9.17, "Hall_mobility_for_each_nm_of_path_cm2_V_s": 0.114}}, "by_band_in_r²SCAN_for_equal_paths": {"about": "The bands near the Fermi level, upwards in energy, but for those with next to no part. Two that a screw axis sticks together on a face of the zone count as one.", "bands": [{"percent_of_the_conductivity": 49.6, "part_of_the_mean_Hall_coefficient_1e-10_m3_C": 1.73}, {"percent_of_the_conductivity": 50.4, "part_of_the_mean_Hall_coefficient_1e-10_m3_C": -1.13}]}, "magnetoresistance": {"about": "The rise of the resistivity in a field, in % and to no finer than 0.001, for equal paths. It depends only on the field times the path. A mean is over fields and currents along x, y and z. These values have no lab check.", "transverse_mean": {"r²SCAN": {"100 T nm": 0.43, "1000 T nm": 16.0}, "PBEsol": {"100 T nm": 0.41, "1000 T nm": 15.0}, "LAK": {"100 T nm": 0.49, "1000 T nm": 17.0}, "HSE06": {"100 T nm": 0.41, "1000 T nm": 15.0}, "r²SCAN with spin–orbit coupling": {"100 T nm": 0.36, "1000 T nm": 15.0}}, "longitudinal_mean": {"r²SCAN": {"100 T nm": 0.22, "1000 T nm": 8.2}, "PBEsol": {"100 T nm": 0.22, "1000 T nm": 8.0}, "LAK": {"100 T nm": 0.23, "1000 T nm": 8.6}, "HSE06": {"100 T nm": 0.22, "1000 T nm": 8.2}, "r²SCAN with spin–orbit coupling": {"100 T nm": 0.17, "1000 T nm": 7.3}}, "in_r²SCAN_at_100_T_nm": {"field along x": {"current along x": 0.29, "current along y": 0.34, "current along z": 0.26}, "field along y": {"current along x": 0.34, "current along y": 0.29, "current along z": 0.26}, "field along z": {"current along x": 0.68, "current along y": 0.68, "current along z": 0.081}}}, "Fermi_surface": {"r²SCAN": {"rho_lambda_1e-16_ohm_m2": {"along a": 12.0, "along c": 17.9, "mean": 13.5}, "mean_speed_1e5_m_s": 11.5, "ballistic_conductance_1e15_S_m2": {"(001)": 0.536, "(100)": 0.54, "(110)": 0.663, "(101)": 0.5, "(111)": 0.486}}, "PBEsol": {"rho_lambda_1e-16_ohm_m2": {"along a": 11.9, "along c": 18.3, "mean": 13.5}, "mean_speed_1e5_m_s": 10.9, "ballistic_conductance_1e15_S_m2": {"(001)": 0.525, "(100)": 0.539, "(110)": 0.663, "(101)": 0.496, "(111)": 0.487}}, "LAK": {"rho_lambda_1e-16_ohm_m2": {"along a": 12.4, "along c": 15.6, "mean": 13.4}, "mean_speed_1e5_m_s": 11.6, "ballistic_conductance_1e15_S_m2": {"(001)": 0.578, "(100)": 0.533, "(110)": 0.651, "(101)": 0.523, "(111)": 0.497}}, "HSE06": {"rho_lambda_1e-16_ohm_m2": {"along a": 11.9, "along c": 18.2, "mean": 13.5}, "mean_speed_1e5_m_s": 13.1, "ballistic_conductance_1e15_S_m2": {"(001)": 0.529, "(100)": 0.54, "(110)": 0.662, "(101)": 0.497, "(111)": 0.486}}, "r²SCAN with spin–orbit coupling": {"rho_lambda_1e-16_ohm_m2": {"along a": 12.0, "along c": 18.9, "mean": 13.6}, "mean_speed_1e5_m_s": 10.9, "ballistic_conductance_1e15_S_m2": {"(001)": 0.509, "(100)": 0.533, "(110)": 0.657, "(101)": 0.488, "(111)": 0.485}}}, "at_0_K": {"Hall_coefficient_1e-10_m3_C": {"r²SCAN": {"equal_mean_free_paths": {"field along a": 0.658, "field along c": 0.566, "mean": 0.627}, "equal_relaxation_times": {"field along a": -0.597, "field along c": 0.252, "mean": -0.314}}}, "largest_change_of_a_component_with_finer_meshes_and_sheets_in_r²SCAN": {"equal_mean_free_paths": {"1e-10_m3_C": 0.001, "percent_of_the_largest_component": 0.2}, "equal_relaxation_times": {"1e-10_m3_C": 0.001, "percent_of_the_largest_component": 0.1}}}, "copper_calculated_likewise": {"Hall_coefficient_at_295_K_1e-10_m3_C": {"with_the_phonons'_scattering": {"r²SCAN": -0.399, "PBEsol": -0.389, "RPBE": -0.477}, "equal_mean_free_paths": {"r²SCAN": -0.357, "PBEsol": -0.358, "LAK": -0.35, "HSE06": -0.375}, "equal_relaxation_times": {"r²SCAN": -0.452, "PBEsol": -0.453, "LAK": -0.444, "HSE06": -0.472}}, "transverse_magnetoresistance_at_100_T_nm_percent": {"r²SCAN": 0.027, "PBEsol": 0.027, "LAK": 0.027, "HSE06": 0.028}}, "structure_in_r²SCAN": {"conventional_cell": {"lengths_A": [4.7658, 4.7658, 2.9506], "angles_deg": [90.0, 90.0, 90.0]}, "primitive_vectors_A": [[4.7658, 0.0, 0.0], [0.0, 4.7658, 0.0], [0.0, 0.0, 2.9506]], "fractional_sites": [["Pt", 0.0, 0.0, 0.0], ["Hg", 0.0, 0.5, 0.5], ["Hg", 0.5, 0.0, 0.5]]}, "notes_on_the_results": {"doubts": ["Its lattice has imaginary harmonic phonons at 295 K in RPBE, of up to 0.75i meV. Whether the real crystal keeps this structure wasn't calculated.", "The mean Hall coefficient's sign depends on the scattering: r²SCAN's for equal paths is the opposite of that for equal times and the phonons' own scattering in r²SCAN and PBEsol, and so may be wrong.", "In r²SCAN its bands' parts of the mean Hall coefficient for equal paths nearly cancel, so unequal scattering could change even its sign."]}, "run_times": ["r²SCAN relaxation of the crystal, with a search for lower electronic states, in our DFT code (3 atoms): 95 s on 32 vCPUs (Intel Xeon).", "r²SCAN Fermi sheets at 295 K, with their orbits in a magnetic field, in our DFT code (3 atoms): 147 s on 16 vCPUs (Intel Xeon).", "r²SCAN Fermi sheets at 0 K, with their orbits in a magnetic field, in our DFT code, 2 runs (3 atoms): 19 to 30 s each on 16 vCPUs (AMD EPYC, Intel Xeon).", "PBEsol Fermi sheets at 295 K, with their orbits in a magnetic field, in our DFT code (3 atoms): 71 s on 16 vCPUs (Intel Xeon).", "LAK Fermi sheets at 295 K, with their orbits in a magnetic field, in our DFT code (3 atoms): 59 s on 16 vCPUs (Intel Xeon).", "HSE06 Fermi sheets at 295 K, with their orbits in a magnetic field, in our DFT code (3 atoms): 61 s on 16 vCPUs (AMD EPYC).", "r²SCAN with spin–orbit coupling Fermi sheets at 295 K, with their orbits in a magnetic field, in our DFT code (3 atoms): 51 s on 16 vCPUs (AMD EPYC).", "r²SCAN phonons and their Hall coefficient, in our DFT code (3 atoms): 330 s on 32 vCPUs (AMD EPYC).", "PBEsol relaxation of the crystal, with a search for lower electronic states, in our DFT code (3 atoms): 40 s on 32 vCPUs (AMD EPYC).", "PBEsol phonons and their Hall coefficient, in our DFT code (3 atoms): 484 s on 32 vCPUs (Intel Xeon).", "RPBE relaxation of the crystal, with a search for lower electronic states, in our DFT code (3 atoms): 62 s on 32 vCPUs (Intel Xeon).", "RPBE phonons and their Hall coefficient, in our DFT code (3 atoms): 508 s on 32 vCPUs (Intel Xeon)."]}